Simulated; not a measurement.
{"formula": "AlH3", "space_group": "Pnnm", "property": "effective masses", "method": {"name": "r²SCAN without spin–orbit coupling or phonons, as the bare bands' conductivity masses, averaged over each edge's carriers at 300 K", "program": "The DFT code and BoltzTraP2 26.3.1", "known_error": "In our tests against HSE06 with spin–orbit coupling, r²SCAN's mean masses were 8% off for the electrons of 12 semiconductors and 13% off for the holes of nine, which were mostly too light."}, "notes": ["A carrier's mass is the harmonic mean over directions.", "The distance to the next band is the least at one k-point, among the states within 0.1 eV of the edge.", "Coordinates of k are in the reciprocal axes of the conventional cell.", "The remaining notes are on the crystal's structure and ground state.", "A real form can lie above another if it is made at high pressure or temperature. DFT can also misrank two forms, as r²SCAN puts rutile above anatase, and hcp Co above bcc.", "The gap in r²SCAN is typically 20 to 30% too narrow, by our tests."], "structure": {"cell": {"a": 5.383, "b": 7.342, "c": 5.753}, "sites": [["Al", "2a", 0, 0, 0], ["Al", "4g", 0.2882, 0.4138, 0], ["H", "2c", 0, 0.5, 0], ["H", "4g", 0.1768, 0.1982, 0], ["H", "4g", 0.4009, 0.6377, 0], ["H", "8h", 0.2017, 0.9148, 0.2017]], "relaxed_in": "r²SCAN", "starting_structure": "a measured one from the Crystallography Open Database"}, "values": {"electron_mass_mₑ": 0.6, "electron_masses_by_direction_mₑ": {"along a": 0.44, "along c": 0.71, "along b": 0.75}, "electron_density_of_states_mass_mₑ": 0.96, "effective_density_of_conduction_states_at_300_K_per_cm3": 2.4e+19, "conduction_bottom_at": "near k = (0.27, 0, 0)", "distance_to_the_next_conduction_band_eV": 0.46, "hole_mass_mₑ": 0.88, "hole_masses_by_direction_mₑ": {"along b": 0.52, "along a": 0.74, "along c": 7.0}, "hole_density_of_states_mass_mₑ": 2.2, "effective_density_of_valence_states_at_300_K_per_cm3": 8.1e+19, "valence_top_at": "near k = (0.44, 0, 0)", "distance_to_the_next_valence_band_eV": 0.0}, "ground_state": {"method": "r²SCAN", "program": "dft", "energy_above_hull_meV_per_atom": 15, "magnetic_order": "none"}, "notes_on_the_results": {"notes": ["The remaining notes are on the crystal's structure and ground state.", "The crystal lies 15 meV per atom above another structure of this formula, one from the Materials Project in space group R-3c."]}, "run_times": {"this_property": ["r²SCAN single point with band energies, 6 runs (24 atoms, 54 k-points): from 6 s (bands at 54 k-points) to 8 s (bands at 320 k-points) on 16 vCPUs (AMD EPYC), summing to 41 s.", "r²SCAN single point with band energies (24 atoms, 54 k-points, bands at 1 k-point): 6 s on 4 vCPUs (AMD EPYC).", "BoltzTraP2, band interpolation and Boltzmann transport (24 atoms, 4 bands, 697 irreducible k-points): 26 s on 4 vCPUs (AMD EPYC).", "Together these used 13 vCPU-minutes."]}}